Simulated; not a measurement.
{"material": "amorphous SiO₂/largely crystalline HfO₂ with an oxide layer of Pr", "family": "dipole layers between amorphous silica and largely crystalline hafnia", "design": {"dopant": "Pr", "codopant": null, "share": 50}, "added_cations_1e14_per_cm2": {"Pr": 7.26}, "method": "Learned potentials made this structure. NEP89 quenched the two films, and PET-MAD relaxed them, and then, with every mass set to 25 u, melted the middle of the stack at 5000 K, held it at 3200 K for 4.5 ps, cooled it to 1400 K in 9 ps and then to 100 K, and relaxed it. r²SCAN in our DFT code at 500 eV (PAW, Γ point, dipole correction) then relaxed it for up to 12 steps, towards 0.12 eV/Å. Atoms tagged 0 stayed where the potentials put them, and those tagged 2 moved as one body. The undoped stacks' and crystalline oxides' values were calculated beforehand in our DFT code, with the same PAW files. A threshold shift is the vacuum step of a blank, which is the same stack with a layer of HfO₂, less this stack's. The learned potential is poor for open 4f shells, so it melted La in place of Pr, and only the DFT relaxation tells the two apart. There Pr is trivalent, with its 4f electrons held in the core, so their levels are left out of the gap.", "check_against_measurements": "This method missed its check: for six elements, differences between mean shifts were 0.32 V off, where 0.25 was allowed and predicting no change gives 0.44. That supports a large change's direction, and not its size. The other quantities are unchecked. No measured shift was compared for Pr.", "limits": "There is no silicon channel, gate metal or fixed charge, and the layer was put at the interface by hand. The potentials have no explicit long-range electrostatics. PET-MAD's energies favour large dipoles more than r²SCAN's do, so it probably exaggerates differences between layers. The slab's free faces can set its gap. The melt's height is fixed by an assumed volume for each oxide, which the added thickness mostly repeats.", "note": "This is one small glass. Its step scatters from glass to glass by 0.6 to 1.2 V, depending on the layer, so only the mean of many is a prediction. A state's shares are as our DFT code divides it among the atoms, and another division would give other shares.", "caution": "Some of these results are doubtful; see the notes after them.", "zero_of_the_shifts": "The blank only adds HfO₂ to HfO₂, which should shift nothing, yet its vacuum step lies 0.26 ± 0.05 V from that of the stack with no layer, for an unknown cause. So the zero of these shifts is unsure by about that much, and those from the blank were mostly more negative than the measured ones.", "threshold_shift_of_all_cells_V": {"mean": -0.682, "standard_error": 0.071, "cells": 128, "mean_from_the_stack_with_no_layer": -0.417}, "r2SCAN": {"vacuum_step_hafnia_less_silica_eV": -0.49, "slab_gap_eV": 4.416, "highest_filled_state_shares": {"O": 0.95, "Si": 0.0, "Hf": 0.05, "Pr": 0.0}, "lowest_empty_state_shares": {"O": 0.67, "Si": 0.16, "Hf": 0.04, "Pr": 0.13}, "threshold_shift_V": -1.454, "largest_force_left_eV_per_angstrom": 0.114, "dopants": {"Pr": {"effective_coordination_number": 5.6, "oxygen_bond_angstrom": 2.402, "share_of_its_oxygens_on_Si": 0.34, "share_of_its_oxygens_on_Hf": 0.6}}, "Si_O_Si_bridges": 44, "oxygens_on_one_Si": 8, "O_O_bonds": 0}, "structure_from_the_learned_potentials": {"cell_angstrom": [10.5, 10.5, 30.0], "elements": "O O O O O Si Si O Si Si Si Si O O O O O O Si O O O Si O Si Si O Si Si O O O O O O Si O O O O Si O O O O Si Si Si O O O Si Si Si O O O O O O O Si O O O Si O O Si Si O O Hf Hf O Hf Hf O Hf O O O O O Hf O O O O Hf O O Hf Hf Hf Hf Hf O Hf O O Hf Hf O O O O O O O O Hf O O Hf O Hf O O O O O Hf O O Hf O O O O O Hf O O O O Hf O Hf O O O Hf O O Pr Pr O Pr Pr Pr Pr O Pr O O Pr O O O O O O O", "tags": "11100010101011010011110001001100010111001110101101010011110111000111000021212112221112111112212111112221211122222222222121111112212221112112122211111111111111111111", "positions_angstrom": [[7.063, 0.724, 9.684], [1.18, 8.019, 9.784], [10.119, 8.536, 12.581], [3.056, 2.138, 5.527], [9.836, 2.84, 7.819], [6.588, 8.017, 8.776], [9.206, 7.277, 12.079], [6.633, 6.939, 7.572], [2.788, 8.178, 9.603], [5.746, 5.693, 7.084], [5.092, 0.152, 13.072], [9.728, 3.36, 6.265], [8.89, 9.895, 10.824], [1.251, 1.474, 14.664], [7.892, 8.933, 8.622], [3.539, 0.147, 13.662], [4.562, 0.267, 6.694], [6.863, 2.815, 7.76], [6.222, 7.864, 11.88], [2.247, 1.9, 12.149], [5.104, 1.025, 11.668], [6.397, 7.587, 10.306], [1.737, 2.535, 6.36], [1.404, 1.349, 7.436], [3.181, 6.99, 6.94], [0.426, 6.611, 10.017], [0.522, 5.616, 8.769], [4.098, 9.515, 7.561], [9.478, 10.046, 12.337], [3.728, 4.908, 11.585], [2.936, 9.624, 8.712], [5.341, 8.984, 8.45], [10.031, 4.957, 6.39], [10.415, 0.875, 12.192], [1.696, 6.51, 6.538], [0.798, 2.038, 11.502], [3.442, 7.697, 11.055], [1.853, 7.615, 15.347], [3.284, 7.019, 8.574], [5.412, 4.876, 8.445], [3.797, 6.404, 12.083], [0.609, 1.865, 9.909], [6.061, 0.894, 14.09], [1.871, 3.975, 7.129], [3.595, 2.734, 14.197], [6.883, 3.196, 6.165], [0.399, 5.036, 12.54], [2.592, 1.556, 13.776], [3.531, 8.483, 6.438], [9.465, 5.828, 12.811], [0.426, 2.668, 5.405], [2.185, 6.124, 14.801], [5.512, 3.273, 8.56], [0.095, 1.511, 8.392], [9.409, 6.975, 10.49], [7.707, 7.673, 12.526], [1.079, 5.852, 11.316], [1.123, 5.162, 13.946], [6.562, 4.777, 6.035], [3.27, 6.482, 13.626], [7.276, 2.454, 11.784], [8.353, 10.276, 9.354], [9.449, 0.382, 8.294], [4.343, 6.039, 6.36], [8.344, 2.953, 5.557], [6.328, 1.645, 10.792], [5.493, 2.842, 10.077], [5.583, 9.206, 12.455], [0.892, 5.282, 7.23], [4.426, 1.811, 6.318], [4.299, 2.592, 7.741], [5.72, 2.302, 5.47], [7.44, 1.751, 24.165], [0.609, 3.089, 20.395], [2.187, 0.607, 24.585], [2.258, 5.743, 18.031], [3.939, 1.758, 24.165], [8.74, 5.283, 16.558], [9.106, 10.429, 19.2], [2.184, 5.861, 24.593], [0.436, 3.011, 22.586], [9.187, 8.301, 24.534], [5.264, 6.849, 19.964], [2.155, 4.225, 21.036], [1.991, 0.132, 19.204], [5.692, 0.607, 24.588], [5.72, 4.252, 20.882], [6.174, 3.445, 18.208], [0.426, 6.583, 17.747], [0.516, 7.944, 20.506], [3.678, 4.439, 18.819], [0.434, 5.536, 22.778], [3.935, 7.011, 24.163], [5.86, 0.113, 19.234], [9.188, 9.668, 23.056], [7.419, 3.774, 16.594], [9.466, 5.265, 18.481], [2.132, 9.431, 20.963], [7.336, 3.255, 19.928], [3.882, 6.92, 17.745], [9.185, 5.859, 24.595], [0.436, 1.754, 24.166], [5.688, 9.672, 23.06], [5.201, 1.76, 20.088], [5.687, 5.863, 24.592], [6.032, 5.452, 16.571], [7.447, 5.488, 19.118], [0.779, 4.142, 18.644], [7.439, 0.286, 22.767], [5.686, 3.049, 24.54], [9.188, 3.046, 24.548], [2.186, 9.675, 23.056], [2.184, 8.302, 24.528], [0.436, 8.262, 22.576], [7.438, 7.008, 24.165], [0.436, 0.289, 22.77], [9.186, 4.418, 23.073], [7.446, 3.009, 22.587], [5.683, 8.303, 24.534], [7.473, 9.272, 18.772], [3.938, 8.263, 22.576], [2.221, 6.974, 19.949], [3.944, 3.227, 20.455], [3.834, 9.618, 18.995], [2.435, 1.893, 20.035], [5.409, 5.457, 18.432], [1.901, 0.225, 17.239], [7.442, 8.258, 22.578], [3.936, 5.535, 22.779], [8.736, 3.321, 18.24], [3.94, 0.289, 22.772], [5.687, 4.423, 23.07], [2.189, 3.048, 24.54], [5.552, 0.148, 17.278], [9.232, 3.927, 20.749], [8.49, 2.184, 15.812], [0.435, 7.01, 24.162], [8.634, 8.241, 15.626], [3.878, 8.162, 20.429], [9.186, 0.602, 24.586], [9.637, 6.623, 20.085], [7.439, 5.535, 22.779], [2.184, 4.422, 23.069], [3.939, 3.011, 22.583], [0.111, 3.475, 12.081], [8.596, 2.418, 13.59], [3.948, 9.008, 16.474], [8.541, 10.48, 13.534], [0.118, 8.58, 16.516], [7.355, 10.234, 15.815], [0.256, 2.007, 16.793], [5.135, 3.622, 12.954], [5.607, 9.372, 20.906], [7.448, 7.528, 20.407], [7.667, 1.243, 19.707], [9.439, 0.11, 17.197], [7.181, 6.661, 14.994], [7.006, 4.014, 14.466], [9.299, 9.33, 20.931], [0.13, 1.348, 19.382], [0.432, 9.199, 18.941], [5.785, 8.452, 15.411], [2.461, 5.196, 16.093], [5.425, 6.596, 12.474]]}, "structure_after_r2SCAN": {"cell_angstrom": [10.5, 10.5, 30.0], "elements": "O O O O O Si Si O Si Si Si Si O O O O O O Si O O O Si O Si Si O Si Si O O O O O O Si O O O O Si O O O O Si Si Si O O O Si Si Si O O O O O O O Si O O O Si O O Si Si O O Hf Hf O Hf Hf O Hf O O O O O Hf O O O O Hf O O Hf Hf Hf Hf Hf O Hf O O Hf Hf O O O O O O O O Hf O O Hf O Hf O O O O O Hf O O Hf O O O O O Hf O O O O Hf O Hf O O O Hf O O Pr Pr O Pr Pr Pr Pr O Pr O O Pr O O O O O O O", "tags": "11100010101011010011110001001100010111001110101101010011110111000111000021212112221112111112212111112221211122222222222121111112212221112112122211111111111111111111", "positions_angstrom": [[7.104, 0.681, 9.679], [1.205, 7.975, 9.831], [10.252, 8.413, 12.503], [3.056, 2.138, 5.527], [9.836, 2.84, 7.819], [6.588, 8.017, 8.776], [9.258, 7.184, 12.089], [6.633, 6.939, 7.572], [2.802, 8.171, 9.612], [5.746, 5.693, 7.084], [5.199, 0.114, 13.054], [9.728, 3.36, 6.265], [9.004, 9.838, 10.777], [1.401, 1.495, 14.607], [7.892, 8.933, 8.622], [3.65, 0.124, 13.625], [4.562, 0.267, 6.694], [6.863, 2.815, 7.76], [6.294, 7.818, 11.886], [2.352, 1.864, 12.081], [5.19, 1.028, 11.676], [6.441, 7.564, 10.298], [1.737, 2.535, 6.36], [1.404, 1.349, 7.436], [3.181, 6.99, 6.94], [0.459, 6.556, 10.054], [0.522, 5.616, 8.769], [4.098, 9.515, 7.561], [9.629, 9.922, 12.273], [3.932, 4.877, 11.274], [2.936, 9.624, 8.712], [5.341, 8.984, 8.45], [10.031, 4.957, 6.39], [10.566, 0.751, 12.172], [1.696, 6.51, 6.538], [0.88, 1.974, 11.497], [3.492, 7.675, 11.037], [2.142, 7.439, 15.237], [3.284, 7.019, 8.574], [5.412, 4.876, 8.445], [3.907, 6.303, 11.927], [0.614, 1.857, 9.906], [6.249, 0.759, 14.048], [1.871, 3.975, 7.129], [3.773, 2.724, 14.059], [6.883, 3.196, 6.165], [0.428, 4.942, 12.565], [2.74, 1.554, 13.718], [3.531, 8.483, 6.438], [9.494, 5.734, 12.818], [0.426, 2.668, 5.405], [2.37, 5.921, 14.716], [5.512, 3.273, 8.56], [0.095, 1.511, 8.392], [9.43, 6.883, 10.499], [7.772, 7.606, 12.531], [1.11, 5.742, 11.324], [1.145, 5.074, 13.976], [6.562, 4.777, 6.035], [3.361, 6.16, 13.451], [7.347, 2.476, 11.691], [8.392, 10.246, 9.354], [9.449, 0.382, 8.294], [4.343, 6.039, 6.36], [8.344, 2.953, 5.557], [6.386, 1.625, 10.76], [5.509, 2.798, 10.059], [5.638, 9.17, 12.395], [0.892, 5.282, 7.23], [4.426, 1.811, 6.318], [4.299, 2.592, 7.741], [5.72, 2.302, 5.47], [7.597, 1.219, 23.954], [0.774, 2.613, 20.206], [2.344, 0.075, 24.373], [2.433, 5.334, 17.956], [4.096, 1.226, 23.953], [8.87, 4.944, 16.425], [9.236, 9.97, 19.021], [2.341, 5.329, 24.381], [0.594, 2.479, 22.374], [9.344, 7.769, 24.322], [5.468, 6.284, 19.997], [2.311, 3.731, 20.827], [2.131, -0.342, 19.007], [5.849, 0.075, 24.376], [5.871, 3.733, 20.664], [6.332, 3.002, 18.072], [0.614, 6.176, 17.582], [0.661, 7.479, 20.322], [3.83, 3.968, 18.635], [0.592, 5.004, 22.566], [4.092, 6.479, 23.951], [6.012, -0.345, 19.052], [9.345, 9.137, 22.844], [7.527, 3.44, 16.469], [9.641, 4.854, 18.311], [2.294, 8.933, 20.733], [7.534, 2.797, 19.782], [4.033, 6.641, 17.893], [9.342, 5.327, 24.384], [0.593, 1.222, 23.954], [5.845, 9.14, 22.848], [5.312, 1.234, 19.939], [5.844, 5.331, 24.38], [6.186, 5.144, 16.546], [7.633, 5.013, 18.995], [0.932, 3.691, 18.436], [7.596, -0.246, 22.556], [5.843, 2.517, 24.328], [9.345, 2.514, 24.336], [2.343, 9.143, 22.844], [2.341, 7.77, 24.317], [0.593, 7.73, 22.364], [7.595, 6.476, 23.953], [0.593, -0.243, 22.558], [9.344, 3.886, 22.861], [7.603, 2.477, 22.375], [5.84, 7.771, 24.323], [7.637, 8.802, 18.55], [4.095, 7.731, 22.365], [2.328, 6.44, 19.858], [4.09, 2.716, 20.257], [3.986, 9.205, 18.792], [2.56, 1.423, 19.813], [5.585, 4.987, 18.405], [2.019, -0.296, 17.036], [7.599, 7.726, 22.366], [4.093, 5.003, 22.568], [8.904, 2.916, 18.052], [4.097, -0.243, 22.56], [5.844, 3.891, 22.858], [2.346, 2.516, 24.328], [5.71, -0.222, 17.112], [9.405, 3.439, 20.583], [8.597, 1.855, 15.687], [0.592, 6.478, 23.95], [8.855, 7.913, 15.406], [4.042, 7.631, 20.134], [9.343, 0.07, 24.374], [9.782, 6.165, 19.914], [7.596, 5.003, 22.567], [2.341, 3.89, 22.857], [4.096, 2.479, 22.371], [0.146, 3.368, 12.128], [8.68, 2.199, 13.496], [4.106, 8.657, 16.387], [8.66, 10.32, 13.451], [0.305, 8.216, 16.404], [7.519, 9.879, 15.644], [0.302, 1.631, 16.72], [5.286, 3.628, 12.777], [5.757, 8.859, 20.673], [7.616, 7.11, 20.191], [7.814, 0.793, 19.509], [9.551, -0.3, 17.018], [7.35, 6.337, 14.923], [7.148, 3.84, 14.335], [9.442, 8.854, 20.734], [0.261, 0.893, 19.18], [0.558, 8.748, 18.755], [5.945, 8.12, 15.224], [2.77, 5.019, 15.98], [5.508, 6.522, 12.423]]}, "notes_on_the_results": {"known_limit": "Where our DFT code holds a lanthanide's 4f shell in the core, it uses pslibrary's PAW files with an added f projector. That projector was set by agreement with VASP, so a repeat in VASP isn't wholly independent. "}, "run_times": ["melt and quench of 2 cells with the learned potential PET-MAD, 64 runs (164 atoms): 1,977 to 4,476 s each on 4 vCPUs (AMD EPYC, Intel Xeon).", "r²SCAN relaxation in our DFT code, 128 runs (164 atoms): 141 to 1,120 s each on 16 vCPUs (AMD EPYC, Intel Xeon).", "HSE06 single point in our DFT code, 4 runs (164 atoms): 504 to 854 s each on 16 vCPUs (AMD EPYC, Intel Xeon)."]}